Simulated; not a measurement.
{"formula": "Zr2Ni2Ge", "space_group": "C2/c", "property": "plasma frequency and Fermi velocity", "method": {"name": "r²SCAN", "program": "The DFT code and BoltzTraP2 26.3.1", "known_error": "In our tests on 28 metals, its plasma frequencies missed the measured ones by 13% in the median and were mostly too high, most of all in the magnets Fe and FeSn, at 1.7 and 2.6 times the measured."}, "notes": ["BoltzTraP2 interpolated the bands from 2658 irreducible k-points. The sums over the Fermi surface are at 300 K, without spin–orbit coupling. The plasma frequency is Drude's, unscreened. All electrons are taken to have one mean free path λ, which isn't calculated. Correlations that make electrons heavier are left out."], "structure": {"cell": {"a": 8.91, "b": 5.157, "c": 7.079, "beta": 103.78}, "sites": [["Zr", "8f", 0.1495, 0.1315, 0.147], ["Ni", "8f", 0.1346, 0.3728, 0.4985], ["Ge", "4e", 0, 0.6734, 0.25]], "relaxed_in": "r²SCAN", "starting_structure": "a calculated one from the Alexandria database"}, "values": {"plasma_frequency_eV": 2.87, "rms_fermi_velocity_1e5_m_per_s": 2.44, "resistivity_times_mean_free_path_1e-16_ohm_m2": 15.8, "lowest_plasma_frequency_eV": 2.51, "highest_plasma_frequency_eV": 3.31, "resistivity_times_mean_free_path_along_best_axis_1e-16_ohm_m2": 12.6, "resistivity_times_mean_free_path_along_worst_axis_1e-16_ohm_m2": 18.8}, "ground_state": {"method": "r²SCAN", "program": "dft", "energy_above_hull_meV_per_atom": 89, "magnetic_order": "none"}, "notes_on_the_results": {"notes": ["The plasma frequency is 3.31 eV at 16° from [10−1], 2.71 along b and 2.51 at 2° from [101], with a root mean square of 2.87. On their own k-mesh, these sums have 0.83 states per eV and atom at the Fermi level.", "The resistivity times λ is 12.6 × 10⁻¹⁶ Ω m² at 12° from [10−1], 17.5 along b and 18.8 along [101], with a harmonic mean of 15.8."]}, "run_times": {"this_property": ["r²SCAN single point with band energies, 9 runs (10 atoms, 300 k-points): from 11 s (bands at 140 k-points) to 41 s (bands at 886 k-points) on 16 vCPUs, summing to 3.6 min.", "BoltzTraP2, band interpolation and Boltzmann transport, 4 runs (10 atoms, 9 bands): from 3 s (140 irreducible k-points) to 42 s (2,658 irreducible k-points) on 4 vCPUs (AMD EPYC), summing to 58 s.", "Together these used 62 vCPU-minutes."]}}